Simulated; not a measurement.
{"formula": "Tl2NiInF6", "space_group": "Fm-3m", "property": "effective masses", "method": {"name": "r²SCAN+U without spin–orbit coupling or phonons, as the bare bands' conductivity masses, averaged over each edge's carriers at 300 K", "program": "The DFT code and BoltzTraP2 26.3.1", "known_error": "We have no test on magnets, whose masses depend strongly on the functional and the U."}, "notes": ["The distance to the next band is the least at one k-point, among the states within 0.1 eV of the edge.", "A density-of-states mass is that of one band with both spins which would hold as many carriers.", "Spin–orbit coupling on its heavy atoms can change the masses markedly.", "The moments are held in their order, which a real crystal may have lost at 300 K. Another order, even of nearly the same energy, can halve or double a heavy mass.", "These masses can depend strongly on the U, and with the same U two codes differed by a quarter in one of our tests. Real carriers in such a crystal may hop as small polarons, which are left out.", "Coordinates of k are in the reciprocal axes of the conventional cell.", "The remaining notes are on the crystal's structure and ground state.", "In our tests on five chlorides and bromides, the gap in r²SCAN with a U was up to 1.5 eV too narrow. We have tested no fluoride, whose gap may be several eV too narrow.", "r²SCAN+U can choose the wrong magnetic order, or give one to a crystal that really has none."], "caution": "Some of these results are doubtful; see the notes after them.", "structure": {"cell": {"a": 8.562}, "sites": [["Tl", "8c", 0.25, 0.25, 0.25], ["Ni", "4a", 0, 0, 0], ["In", "4b", 0.5, 0.5, 0.5], ["F", "24e", 0.2362, 0, 0]], "relaxed_in": "r²SCAN+U (U = 2.4 eV on Ni)", "starting_structure": "a calculated one from the Alexandria database"}, "values": {"electron_mass_mₑ": 1.3, "electron_density_of_states_mass_mₑ": 1.6, "effective_density_of_conduction_states_at_300_K_per_cm3": 5e+19, "conduction_bottom_at": "X", "distance_to_the_next_conduction_band_of_its_spin_eV": 1.37, "distance_to_the_conduction_bottom_of_the_other_spin_eV": 0.92, "hole_mass_mₑ": 1.3, "hole_density_of_states_mass_mₑ": 3.4, "effective_density_of_valence_states_at_300_K_per_cm3": 1.6e+20, "valence_top_at": "near k = (0.39, 0.39, 0.39)", "distance_to_the_next_valence_band_of_its_spin_eV": "over 3", "distance_to_the_valence_top_of_the_other_spin_eV": "over 3"}, "ground_state": {"method": "r²SCAN+U", "program": "dft", "energy_above_hull_meV_per_atom": 129, "magnetic_order": "ferromagnetic"}, "notes_on_the_results": {"notes": ["Holes, whose edge lies at a point near k = (0.39, 0.39, 0.39): 1.27 mₑ in all directions. Their density-of-states mass, that of one band with both spins which would hold as many carriers as all their valleys do, is 3.40 mₑ. At the edge's own wavevector, the next band of its spin lies 3.40 eV lower. Among the states within 0.1 eV of the edge, that vertical distance falls to about 3.24 eV. The other spin's edge lies about 3.53 eV lower.", "The gap of these bands, 0.40 eV, is well under HSE06's, 0.98, but HSE06 can overstate the gaps of such compounds, so either may be the nearer.", "The real crystal may be a metal, without these band edges.", "The remaining notes are on the crystal's structure and ground state.", "The lowest calculated mixture of competing phases rests on the fitted energy of Ni, with which that metal's compounds are usually off by 0.1 eV for each of its atoms, and seldom by over 0.3. Alloys and other metal-rich compounds of Ni are left out in r²SCAN+U, and one of them might lower the mixture."]}, "run_times": {"this_property": ["r²SCAN+U single point with band energies, 2 runs (10 atoms, 6×6×6 k-mesh, spin-polarised): 10 s (bands at 1 k-point) and 15 s (bands at 20 k-points) on 4 vCPUs (Intel Xeon).", "r²SCAN+U single point with band energies, 4 runs (10 atoms, 6×6×6 k-mesh, spin-polarised): from 15 s (bands at 120 k-points) to 26 s (bands at 320 k-points) on 16 vCPUs (Intel Xeon), summing to 80 s.", "BoltzTraP2, band interpolation and Boltzmann transport (10 atoms, 2 bands, 299 irreducible k-points): 5 s on 4 vCPUs (Intel Xeon).", "Together these used 23 vCPU-minutes."]}}